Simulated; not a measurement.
{"formula": "SrRhBN", "space_group": "P4/nmm", "property": "Bader charges", "method": {"name": "r²SCAN, with Bader's analysis of the density", "program": "our DFT code", "known_error": "In our tests on over 100 crystals, our DFT code's and VASP's mean charges of an element differed by 0.01 e in the median, and by about 0.3 e at most, in perchlorates, where our DFT code's match a calculation with all the electrons."}, "notes": ["A Bader charge is not an oxidation state: in a salt it's usually smaller, and in an alloy it also counts how the atoms share the space.", "Our own script averages the atoms' charges, and gives any maximum of the density on a bond between two like atoms of a non-metal or metalloid to those atoms.", "Electrons between the atoms, as in an electride, count as an atom's unless the density has a maximum there."], "structure": {"origin_choice": 2, "cell": {"a": 3.782, "c": 7.959}, "sites": [["Sr", "2c", 0.25, 0.25, 0.3368], ["Rh", "2a", 0.75, 0.25, 0], ["B", "2c", 0.25, 0.25, 0.841], ["N", "2c", 0.25, 0.25, 0.6678]], "relaxed_in": "r²SCAN", "starting_structure": "a calculated one from the Alexandria database"}, "values": {"mean_charges_e": {"Sr": 1.49, "Rh": -0.37, "B": 0.95, "N": -2.07}, "mean_basin_volumes_Å3": {"Sr": 16.6, "Rh": 17.2, "B": 5.5, "N": 17.6}}, "ground_state": {"method": "r²SCAN", "program": "our DFT code", "energy_above_hull_meV_per_atom": 28, "magnetic_order": "none"}, "run_times": {"this_property": ["Our DFT code, r²SCAN single point with Bader charges (8 atoms, 810 k-points): 21 s on 4 vCPUs (AMD EPYC)."]}}